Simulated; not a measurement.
{"fragment": "PF3", "formula": "PF3", "covered_by": "CO*, 6 in the cell, or 5.9 a nm²", "face": "Ru(0001)", "about": "Part of a network of reactions for the thermal atomic layer deposition of Ru on itself. The slab was cut from the crystal at rev-vdW-DF2's lattice (a = 2.711, c = 4.276 Å), and is 6.4 Å thick, with its lowest 50% of atoms held. In rev-vdW-DF2's tests of this slab with Cl, CO and an adatom, a finer k-mesh than the energies' moved an energy of adsorption by up to 0.01 eV (0.5%), a wider cell (where the site was the same) by 0.01 eV (0.6%), and more held layers by 0.07 eV (3.3%), where the percentages are of those energies' mean size.", "method": "Plane-wave PAW DFT in our DFT code. rev-vdW-DF2 made the structures and vibrations, from starts that learned potentials proposed, and r²SCAN+rVV10, optB88-vdW and RPBE are single points on those structures. optB88-vdW is close kin to rev-vdW-DF2, so their agreement shows little. RPBE has no dispersion, so it binds large fragments too weakly, to the slab and to each other. A star marks what is adsorbed. Energies are electronic, with no zero-point energy unless they say so. PET-MAD ran with D3 dispersion. The slab is Ru64, with its lowest 32 atoms held, in a cell of 1.02 nm² by 22.5 Å, with a dipole correction. Its k-mesh is 2×2 shifted for structures and 3×3 shifted for energies, which are extrapolated from a Gaussian smearing of 0.2 eV. Each energy had a search for lower electronic states. rev-vdW-DF2's also tested for a magnet, and the other methods have spin only where it found one. In a bond or a structure the slab's atoms are marked (s) and the layer's (l), and z is from the slab's highest atom under the layer alone. Atoms count as bonded within 1.22 times the sum of their covalent radii plus 0.1 Å, and hollows of different stacking aren't told apart. Wavenumbers are with the slab held still, so by the reduced mass the stretch of a bond to one of its atoms is too low, by up to about half where that atom is much the lighter. The layer is held still too, so the stretch of a heavy atom's bond to one of its light atoms can be several times too low. The layer's copies are spectators, and whatever the equation names is added to them. Every structure has that same count, which stay whole on the slab but are arranged anew, and its energy is taken against the layer alone, as its own search arranged it, which needn't be the lowest way. What is added can squeeze the spectators into the rest of a small cell, which can cost more than on a wide face at this coverage. Only a metal atom that is added, bare or in a complex, may bond to spectators, and not if one of its ligands is their like. Any other bond to one counts as another species, and so as another step. Whether such a layer would form, or last at a process's temperature, isn't tested here.", "the_layer_alone_in_rev-vdW-DF2": {"copies_by_their_bonds": {"C to 1 Ru": 6}}, "known_errors": ["Against 9 binding energies of H, O and small molecules on Ru, Rh and Ir, derived from measurements, the mean absolute error was 0.33 eV (29% of the mean size) in rev-vdW-DF2, 0.49 (43%) in r²SCAN+rVV10, 0.33 (29%) in optB88-vdW and 0.29 (25%) in RPBE. In rev-vdW-DF2, all of them were too strong. RPBE's error is mostly that of NH₃ and two alkanes, which it binds too weakly or not at all. In rev-vdW-DF2, 7 differences between them of over 0.2 eV (0.61 on average) were 25% off, and 100% had the right sign. So rev-vdW-DF2 missed our pass mark (0.2 eV and 25%, with differences under 50% off and 85% right in sign). Trends between faces are barely tested. No measured case had a halogen, a precursor or a large ligand, or was on Mo or a compound.", "That check is of clean faces. Among spectators only two values were checked, water's binding among O on Ru and CO's barrier to burning among O on Rh (with 0.44 of a layer, against the measured 0.5), and the mean absolute error was 0.18 eV (20% of the mean size) in rev-vdW-DF2, 0.33 (37%) in r²SCAN+rVV10, 0.18 (21%) in optB88-vdW and 0.27 (30%) in RPBE. These are too few for a pass.", "A lower arrangement may exist. A fragment that is no step's reactant has seldom had such a start.", "Of 161 random states and tops on covered faces, a search twice as long from another seed found one lower by over 0.1 eV for 29 (18%), by 1.12 eV at most, and only a higher one for 25. It found one for 1 of the 2 that had none.", "In 14 random cases with no spin in the narrower cells, VASP's r²SCAN+rVV10 gave the saddles' heights over their two ends within 0.008 eV of this program's on average (1.0% of their mean size), and 0.04 eV at worst."], "search": "The learned potential PET-MAD relaxed 72 starts, and then 32 changes to the lowest. Some were set aside, as it broke up (10 starts). Another learned potential relaxed the lowest again. DFT relaxed 3 of the proposed structures.", "reaction": "PF3(g) → PF3*", "its_energy_eV": {"covered": {"rev-vdW-DF2": -1.74, "r²SCAN+rVV10": -2.17, "optB88-vdW": -1.76, "RPBE": -0.86, "range": "1.31 eV, 80% of their mean size (0.43 eV without RPBE)", "signs": "agree"}, "clean": {"rev-vdW-DF2": -1.81, "r²SCAN+rVV10": -2.24, "optB88-vdW": -1.8, "RPBE": -1.21}}, "rise_from_the_clean_face_eV": {"rev-vdW-DF2": 0.07, "r²SCAN+rVV10": 0.07, "optB88-vdW": 0.04, "RPBE": 0.35, "range": "0.31 eV, 234% of their mean size (0.03 eV without RPBE)", "signs": "agree"}, "in_rev-vdW-DF2": {"bonded": "P to 1 Ru", "bonded_on_the_clean_face": "P to 1 Ru", "bonds_to_the_slab_Å": {"P2–Ru(s)": [2.21]}, "own_bonds_Å": {"F1–P2": 1.58, "P2–F3": 1.58, "P2–F4": 1.58}, "bader_charge_e": -0.03, "bader_charges_e": {"F1": -0.8, "P2": 2.35, "F3": -0.8, "F4": -0.8}, "work_function_eV": {"the_layer_alone": 6.17, "with_it": 6.2}, "wavenumbers_cm-1": "38 50 50 188 188 199 348 349 486 802 816 817", "to_the_nearest_spectators_Å": ["F1–O(l) 3.15", "F3–O(l) 3.17", "F4–O(l) 3.17"], "structure_Å": "F1 0.00 0.00 2.98; P2 -1.37 0.02 2.19; F3 -2.07 -1.16 2.97; F4 -2.04 1.22 2.97; Ru(s) -1.35 0.01 -0.02; O(l) 2.26 -2.19 3.00; O(l) -1.31 -4.23 3.01; O(l) -1.27 4.29 3.01"}, "run_times": ["a search for a fragment's layers with the learned potential PET-MAD (104 atoms): 2,716 s on 16 vCPUs (AMD EPYC).", "anneals by molecular dynamics, and relaxations with a learned potential, and not DFT (76 atoms): 101 s on one shared H100.", "relaxations with a learned potential, and not DFT, 2 runs (76 to 80 atoms): 2 s each on one shared H100.", "rev-vdW-DF2 relaxation of a slab in our DFT code, 7 runs (76 to 80 atoms): 64 to 245 s each on 16 vCPUs (AMD EPYC, Intel Xeon).", "rev-vdW-DF2 single point on a slab in our DFT code, with a search for lower electronic states, 3 runs (76 to 80 atoms): 46 to 744 s each on 16 vCPUs (AMD EPYC, Intel Xeon).", "a search for a fragment's poses with the learned potential PET-MAD (68 atoms): 516 s on 16 vCPUs (AMD EPYC).", "a search for a fragment's poses among spectators with the learned potential PET-MAD (80 atoms): 348 s on 16 vCPUs (Intel Xeon).", "r²SCAN+rVV10 single point on a slab in our DFT code, with a search for lower electronic states, 2 runs (76 to 80 atoms): 111 to 138 s each on 16 vCPUs (AMD EPYC).", "optB88-vdW single point on a slab in our DFT code, with a search for lower electronic states, 2 runs (76 to 80 atoms): 48 to 60 s each on 16 vCPUs (AMD EPYC).", "RPBE single point on a slab in our DFT code, with a search for lower electronic states, 2 runs (76 to 80 atoms): 37 to 41 s each on 16 vCPUs (AMD EPYC).", "rev-vdW-DF2 force constants of an adsorbate by finite differences in our DFT code (80 atoms): 289 s on 16 vCPUs (AMD EPYC)."]}